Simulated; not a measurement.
{"formula": "LaHf2Rh2", "space_group": "I4/mmm", "property": "plasma frequency and Fermi velocity", "method": {"name": "r²SCAN", "program": "The DFT code and BoltzTraP2 26.3.1", "known_error": "In our tests on 28 metals, its plasma frequencies missed the measured ones by 13% in the median and were mostly too high, most of all in the magnets Fe and FeSn, at 1.7 and 2.6 times the measured."}, "notes": ["BoltzTraP2 interpolated the bands from 1183 irreducible k-points. The sums over the Fermi surface are at 300 K, without spin–orbit coupling. The plasma frequency is Drude's, unscreened. All electrons are taken to have one mean free path λ, which isn't calculated. Correlations that make electrons heavier are left out."], "structure": {"cell": {"a": 4.511, "c": 10.951}, "sites": [["La", "2a", 0, 0, 0], ["Hf", "4d", 0, 0.5, 0.25], ["Rh", "4e", 0, 0, 0.3774]], "relaxed_in": "r²SCAN", "starting_structure": "a calculated one from the Alexandria database"}, "values": {"plasma_frequency_eV": 3.63, "rms_fermi_velocity_1e5_m_per_s": 3.74, "resistivity_times_mean_free_path_1e-16_ohm_m2": 15.0, "lowest_plasma_frequency_eV": 2.92, "highest_plasma_frequency_eV": 3.93, "resistivity_times_mean_free_path_along_best_axis_1e-16_ohm_m2": 13.0, "resistivity_times_mean_free_path_along_worst_axis_1e-16_ohm_m2": 21.6}, "ground_state": {"method": "r²SCAN", "program": "dft", "energy_above_hull_meV_per_atom": 53, "magnetic_order": "none"}, "notes_on_the_results": {"notes": ["The plasma frequency is 3.93 eV in the ab plane and 2.92 along c, with a root mean square of 3.63. On their own k-mesh, these sums have 0.80 states per eV and atom at the Fermi level.", "The resistivity times λ is 13.0 × 10⁻¹⁶ Ω m² in the ab plane and 21.6 along c, with a harmonic mean of 15.0."]}, "run_times": {"this_property": ["r²SCAN single point with band energies, 5 runs (5 atoms, 400 k-points): from 13 s (bands at 66 k-points) to 27 s (bands at 320 k-points) on 4 vCPUs (AMD EPYC), summing to 1.8 min.", "r²SCAN single point with band energies, 2 runs (5 atoms, 400 k-points): 9 s (bands at 399 k-points) and 12 s (bands at 1,183 k-points) on 16 vCPUs (AMD EPYC).", "BoltzTraP2, band interpolation and Boltzmann transport, 4 runs (5 atoms, 4 bands): from 5 s (66 irreducible k-points) to 11 s (1,183 irreducible k-points) on 4 vCPUs (AMD EPYC), summing to 28 s.", "Together these used 14 vCPU-minutes."]}}